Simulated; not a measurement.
{"formula": "Pd5BiAs", "space_group": "P4/mmm", "property": "orbital make-up of the electronic states", "method": {"name": "r²SCAN, with Löwdin's projections of the states", "program": "our DFT code", "known_error": "In our tests on 61 crystals, our DFT code and VASP agreed within 0.05 eV on a centre and 1 point on a share nine times in ten, but another choice of orbitals often changes a share by 10 to 60% of itself, and typically moves a centre by 0.1 eV, or by 0.3 for an early metal's d and 0.7 for a metal's p."}, "notes": ["Our DFT code projects the states on free atoms' orbitals, made orthogonal by Löwdin's method, and our own script averages over energy, so counts and shares are approximate.", "A shell's centre is the mean energy of the middle 80% of its filled states, over all its element's atoms, and its marks are the means around their 10% and 90% points. Its count includes its share of the bonds, so a formally empty shell has one too.", "Energies are from the Fermi level, and states are counted down to −12 eV, or −17 for Bi 6s, Bi 6p, As 4s and As 4p. A shell may have gaps between its marks, so its centre is a mean and needn't be a level. Weight in a distant band can pull a mark far out, and the centre too.", "Densities of states are of both spins, and are converged to about 5%, except beside narrow peaks and in dips. Those at the Fermi level are averaged over about 0.1 eV, so beside a steep edge they take in its tail.", "The rest of the states lies in shells that aren't named, such as most elements' outer s, or in no orbital, as between the atoms. Most metals' empty p shells aren't projected on, so their neighbours' counts and shares take in part of that weight.", "These states are calculated without spin–orbit coupling, which would split Bi 6p."], "values": {"filled_shells": {"Pd 4d": {"electrons_per_atom": 9.3, "centre_eV": -3.12, "lower_mark_eV": -5.1, "upper_mark_eV": -1.6}, "Bi 6s": {"electrons_per_atom": 1.7, "centre_eV": -11.35, "lower_mark_eV": -12.4, "upper_mark_eV": -3.1}, "Bi 6p": {"electrons_per_atom": 3.1, "centre_eV": -4.24, "lower_mark_eV": -6.1, "upper_mark_eV": -0.6}, "As 4s": {"electrons_per_atom": 1.6, "centre_eV": -12.43, "lower_mark_eV": -13.2, "upper_mark_eV": -5.0}, "As 4p": {"electrons_per_atom": 3.4, "centre_eV": -5.16, "lower_mark_eV": -6.6, "upper_mark_eV": -1.4}}, "states_at_the_fermi_level_per_eV_per_atom": 0.65, "mean_states_per_eV_per_atom_in_ranges_from_the_fermi_level": {"−1.5 to 0 eV": 0.52, "−0.3 to 0 eV": 0.51, "0 to 0.3 eV": 0.61, "0 to 1.5 eV": 0.42}, "shares_at_the_fermi_level_percent": {"Pd 4d": 53, "Bi 6p": 18, "As 4p": 12, "As 4s": 3, "Bi 6s": 2, "the rest": 12}, "states_at_the_fermi_level_per_eV_per_atom_of_its_element": {"Pd 4d": 0.48, "Bi 6s": 0.11, "Bi 6p": 0.82, "As 4s": 0.14, "As 4p": 0.54}}, "structure": {"cell": {"a": 4.069, "c": 7.208}, "sites": [["Pd", "1a", 0, 0, 0], ["Pd", "4i", 0, 0.5, 0.2974], ["Bi", "1c", 0.5, 0.5, 0], ["As", "1b", 0, 0, 0.5]], "relaxed_in": "r²SCAN", "starting_structure": "a calculated one, made by putting other elements into a structure from the Materials Project or the Crystallography Open Database and relaxing it with the learned potential PET-OMat"}, "ground_state": {"method": "r²SCAN", "program": "our DFT code", "energy_above_hull_meV_per_atom": 2, "magnetic_order": "none"}, "notes_on_the_results": {"notes": ["Within 1.5 eV of the Fermi level the density of states, per eV and atom and averaged over about 0.1 eV, is highest (1.35) at −1.45 eV. Within 1.5 eV of the Fermi level it is lowest (0.13) at −0.75 eV."]}, "run_times": {"this_property": ["Our DFT code, r²SCAN single point with density of states (7 atoms, 405 k-points, 2,304-point k-mesh for the density of states): 36 s on 4 vCPUs (AMD EPYC)."]}}